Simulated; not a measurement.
{"formula": "CuHF3", "space_group": "P2_1/c", "property": "Bader charges", "method": {"name": "r²SCAN+U (U = 3 eV on Cu), with Bader's analysis of the density", "program": "our DFT code", "known_error": "In our tests on over 100 crystals, our DFT code's and VASP's mean charges of an element differed by 0.01 e in the median, and by about 0.3 e at most, in perchlorates, where our DFT code's match a calculation with all the electrons."}, "notes": ["A Bader charge is not an oxidation state: in a salt it's usually smaller, and in an alloy it also counts how the atoms share the space.", "Our own script averages the atoms' charges, and gives any maximum of the density on a bond between two like atoms of a non-metal or metalloid to those atoms.", "The remaining notes are on the crystal's structure and ground state.", "In our tests on five chlorides and bromides, the gap in r²SCAN with a U was up to 1.5 eV too narrow. We have tested no fluoride, whose gap may be several eV too narrow.", "r²SCAN+U can choose the wrong magnetic order, or give one to a crystal that really has none."], "structure": {"cell": {"a": 5.361, "b": 5.568, "c": 6.935, "beta": 92.93}, "sites": [["Cu", "4e", 0.1039, 0.242, 0.0958], ["H", "4e", 0.4094, 0.7321, 0.4021], ["F", "4e", 0.0926, 0.1031, 0.3469], ["F", "4e", 0.2248, 0.615, 0.4627], ["F", "4e", 0.4463, 0.1668, 0.6514]], "relaxed_in": "r²SCAN+U (U = 3 eV on Cu)", "starting_structure": "a calculated one from the Alexandria database"}, "values": {"mean_charges_e": {"Cu": 1.46, "H": 0.75, "F": -0.74}, "mean_basin_volumes_Å3": {"Cu": 9.1, "H": 0.8, "F": 13.9}}, "ground_state": {"method": "r²SCAN+U", "program": "our DFT code", "energy_above_hull_meV_per_atom": 22, "magnetic_order": "antiferromagnetic"}, "run_times": {"this_property": ["Our DFT code, r²SCAN+U single point with Bader charges (20 atoms, 200 k-points, spin-polarised): 76 s on 16 vCPUs (Intel Xeon)."]}}